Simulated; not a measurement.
{"property": "charge levels of a point defect", "host": "SiGe, ordered as zinc blende (the real alloy is random)", "formula": "SiGe", "space_group": "F-43m", "defect": "an interstitial F", "symbol": "F_i", "method": "The defects' values and the gaps are calculated by DFT, and not measured. The main ones are the hybrid HSE06's, with r²SCAN's beside them where those were obtained. The program is the DFT code, a plane-wave PAW code, at 420 eV, with one mean-value k-point in each supercell. In every functional the cell is held at r²SCAN's lattice, and the host's sites and the distances between them are r²SCAN's. At each charge r²SCAN relaxed many starts in the small cell (sites, bonds made or broken, spins and random moves), and the best of those in the main cell. HSE06 then relaxed the best few at the charges that might be stable, with further starts where a carrier might settle on one atom. In the main cell the lowest states' energies add r²SCAN's change from that k-point to a 2×2×2 mesh. Charged cells have Kumagai and Oba's correction (Phys. Rev. B 89, 195205), by our own code, with the static permittivity. Band edges are the perfect crystal's in the same functional, a hybrid's from a coarse mesh plus r²SCAN's change to a fine one, and they aren't shifted to the measured gap. As a check of the size, r²SCAN's lowest structures were relaxed again in the large cell. There is no spin–orbit coupling, dispersion term or vibrational energy. Each run's spin is collinear and fixed. Open shells with no net spin were tried only on dangling bonds in a covalent crystal, or where some moments had turned over by themselves. Holes on separate anions were mostly tried only with parallel spins, so their net spin is undecided.", "known_error": "Against 60 measured levels of pairs, most of them in Si and none a deep one in an oxide, this method's HSE06 missed by 0.09 eV on average and by at most 0.42, so close levels or spins may be in the wrong order, and 14 of the 60 came out metastable or at or beyond a band's edge. Against 18 measured binding energies HSE06 missed by 0.21 eV on average and by at most 0.74, nearly always binding too strongly. Other functionals' values weren't checked against measurements. Levels in wide-gap oxides and nitrides are probably less sure, since they move with the share of exact exchange. The large cell moved about 95% of r²SCAN's levels and bindings by 0.09 eV or less, though it tends to move a layered host's further. Searching 61 defects again, with three times the random moves, found a lower state in HSE06 for 5 of them, by 0.2 to 0.5 eV, and at 7 of 183 stable charges.", "definitions": "Each charge has the lowest sites, shape and spin that were found for it, so a level may join states on unlike sites. Levels are thermodynamic. Stable charges, structures and unlabelled values are HSE06's. A level at or just beyond an edge is of a localised state, and may lie inside the real gap, above all where HSE06's is too narrow. Another functional's values are for the same charges, from its own valence band, and may lie outside its own gap. They're left out where no such state was obtained in it, or its lowest isn't counted. A state isn't counted if a carrier has over 30% of its weight spread on the far half of the atoms, so shallow, hydrogen-like levels are missing, and such a donor or acceptor shows as charged across the gap. Nor is one in which the host breaks down at an extreme charge, by joining its anions with more holes than the parts bring or by further atoms leaving their sites, though most that have a milder charge's shape do count, as do most pairs with v_O at +2. Such states weren't searched in full. A state's energy is its cell's less the perfect cell's, with its electrons exchanged at the valence band's top and no reservoir for its atoms. Its nearest atoms are in Å from its middle. An atom's moment is the spin in its share of the cell, which can be a neighbour's dangling bond's. A small v is a vacancy.", "notes_with_values_in_HSE06_unless_they_name_another_method": ["Some of these results are doubtful; see the notes after them."], "band_gap_eV": {"HSE06": 1.1, "r2SCAN": 0.77}, "stable_charges_in_HSE06": [1, -1], "charge_transition_levels": [{"transition": "(+1/-1)", "above_valence_band_eV": {"HSE06": 0.37, "r2SCAN": 0.14, "r2SCAN_in_the_large_cell": 0.15}, "below_conduction_band_in_HSE06_eV": 0.72}], "levels_of_metastable_charges_between": [{"transition": "(+1/0)", "above_valence_band_eV": {"HSE06": 0.83}, "below_conduction_band_in_HSE06_eV": 0.26}], "states": [{"method": "HSE06, with r²SCAN's change to the finer mesh in its energy", "charge": 1, "stable_for_fermi_levels_eV": [0.0, 0.37], "net_spin_μB": 0, "structure": "One F lies between the sites, with 1 Si at 1.68 Å and 1 Ge at 1.97 Å. Of the host's other atoms, these have drawn apart: Si–Ge from 2.40 to 3.64 Å.", "energy_eV": {"HSE06": -807.264}, "of_which_Kumagai_Oba_correction_eV": 0.114, "nearest_atoms": ["F 0.00 0.00 0.00", "Si 0.94 0.92 1.05", "Ge -1.17 -1.19 -1.04", "Ge 2.13 2.11 -0.62", "Ge -0.75 2.09 2.24", "Ge 2.11 -0.77 2.23", "Si -2.26 0.61 -2.14", "Si 0.63 -2.28 -2.13", "Si -2.25 -2.27 0.77"]}, {"method": "HSE06, with r²SCAN's change to the finer mesh in its energy", "charge": 0, "stable_for_fermi_levels_eV": null, "net_spin_μB": 1, "structure": "One F lies between the sites, with 1 Si at 1.63 Å. Of the host's other atoms, these have drawn apart: Ge–Si from 2.40 to 3.84 Å. Its largest moments, in μB, are 0.33 on Ge.", "energy_eV": {"HSE06": -806.431}, "of_which_Kumagai_Oba_correction_eV": 0}, {"method": "HSE06, with r²SCAN's change to the finer mesh in its energy", "charge": -1, "stable_for_fermi_levels_eV": [0.37, 1.1], "net_spin_μB": 0, "structure": "One F lies between the sites, with 1 Si at 1.84 Å.", "energy_eV": {"HSE06": -806.519}, "of_which_Kumagai_Oba_correction_eV": 0.073, "nearest_atoms": ["F 0.00 0.00 0.00", "Si 1.06 -1.06 1.06", "Si -1.54 -1.27 -1.54", "Si 1.27 1.54 -1.54", "Si -1.54 1.54 1.27", "Ge -0.17 -2.72 -0.17", "Ge 2.72 0.17 -0.17", "Ge -0.17 0.17 2.72", "Ge -0.15 0.15 -2.92", "Ge -2.92 0.15 -0.15", "Ge -0.15 2.93 -0.14"], "next_state_found": {"method": "HSE06", "higher_by_eV": {"HSE06": 0.51}, "net_spin_μB": 0, "structure": "One F lies between the sites, with 4 Ge at 2.40 to 2.41 Å and 6 Si at 2.79 Å."}}], "search": {"charges_tried": [-3, -2, -1, 0, 1, 2, 3], "r2SCAN_relaxations_in_the_small_cell": 364, "r2SCAN_relaxations_in_the_main_cell": 24, "HSE06_relaxations": 5}, "host_crystal": {"lattice": "relaxed in r²SCAN", "primitive_cell_Å": ["2.7725 -2.7725 0.0000", "-2.7725 0.0000 -2.7724", "2.7725 2.7725 0.0000"], "atoms_Å": ["Ge 2.7725 2.7725 0.0000", "Si 1.3863 -1.3863 -1.3862"], "static_permittivity_in_r2SCAN_xx_yy_zz": [13.0, 13.0, 13.0], "supercells": {"small": {"atoms": 64, "nearest_image_Å": 11.1}, "main": {"atoms": 216, "nearest_image_Å": 16.6, "matrix": [[3, 6, 3], [3, 0, 3], [3, 0, -3]], "k_point": [0.23, -0.23, -0.25]}, "large": {"atoms": 512, "nearest_image_Å": 22.2}}}, "notes_on_the_results": {"notes_with_values_in_HSE06_unless_they_name_another_method": ["F_i(+1) is metastable: in r²SCAN the same atoms are 0.20 eV lower as another defect, which isn't counted and wasn't itself searched. There: One Si lies 0.56 Å from a 4-fold site of Ge, with 1 F at 1.76 Å, 2 Si at 2.33 Å and 1 Ge at 2.37 Å. One F lies between the sites, with 2 Si at 1.75 to 1.76 Å. One Ge lies on a 4-fold site of Si, with 1 Si at 2.37 Å and 3 Ge at 2.43 to 2.45 Å.", "In r²SCAN, at some Fermi levels, the atoms of F_i are lower as another defect of charge +1, which isn't counted. There: One Si lies 0.56 Å from a 4-fold site of Ge, with 1 F at 1.76 Å, 2 Si at 2.33 Å and 1 Ge at 2.37 Å. One F lies between the sites, with 2 Si at 1.75 to 1.76 Å. One Ge lies on a 4-fold site of Si, with 1 Si at 2.37 Å and 3 Ge at 2.43 to 2.45 Å."]}, "run_times": ["search of many r²SCAN relaxations, four at a time, in the small cell, 7 runs (65 atoms): 557 to 1,311 s each on 16 vCPUs (AMD EPYC).", "r²SCAN relaxation, in the main cell, 25 runs: 5 to 13 s each on one H100.", "HSE06 band edges, in the primitive cell (2 atoms): 12 s on 32 vCPUs (AMD EPYC).", "r²SCAN band edges, in the primitive cell, 2 runs (2 atoms): 7 to 19 s each on 32 vCPUs (AMD EPYC).", "HSE06 relaxation, in the main cell, 6 runs: 10 to 29 s each on one H100.", "r²SCAN single point, in the main cell on 2×2×2 k-points, 9 runs: 7 to 14 s each on one H100.", "r²SCAN single point, in the main cell, 4 runs: 4 to 6 s each on one H100.", "r²SCAN relaxation, in the large cell, 4 runs: 13 to 32 s each on one H100."]}